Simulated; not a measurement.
{"formula": "ScTiNi4", "space_group": "F-43m", "property": "relaxed structure and formation energy", "method": {"name": "r²SCAN", "program": "dft", "known_error": "On alloys and other crystals with few anions or none in our tests, it missed measured formation enthalpies by 0.05 eV per atom and volumes by 1.5% on average. Its competing phases and elements may have used any of our builds. Put on one zero, their energies agreed within 0.13 meV per atom in nine of ten, but about one magnetic run in fifty ended in another state."}, "notes": ["A learned potential took the relaxation's first steps, and DFT finished it. No distortion of lower symmetry was looked for, except any that an order of spins or orbitals brings, so the crystal may be unstable against one.", "The hull is built from a list of measured and predicted phases of these elements, in the same method. Most of those were relaxed by a learned potential and then loosely by DFT, which in a few left the potential's cell as it was.", "In our tests the cohesive energies of 22 transition metals missed by 0.4 eV per atom on average, and a compound carries its elements' errors in proportion.", "The states at the Fermi level are averaged over about 0.1 eV.", "The formation energy is relative to hcp Sc (ferromagnetic in r²SCAN, unlike the real metal; the moments lower that metal by about 40 meV per Sc atom), ω-Ti (lower in r²SCAN than its usual form) and ferromagnetic fcc Ni.", "Our list of phases has no other structure of this formula, so none was compared."], "structure": {"cell": {"a": 6.749}, "sites": [["Sc", "4a", 0, 0, 0], ["Ti", "4c", 0.25, 0.25, 0.25], ["Ni", "16e", 0.6247, 0.6247, 0.6247]], "relaxed_in": "r²SCAN", "before_relaxation": {"source": "a calculated one from the Alexandria database", "space_group": "F-43m", "cell": {"a": 6.814}, "sites": [["Sc", "4a", 0, 0, 0], ["Ti", "4c", 0.25, 0.25, 0.25], ["Ni", "16e", 0.6248, 0.6248, 0.6248]]}}, "values": {"formation_energy_eV_per_atom": -0.393, "energy_above_hull_meV_per_atom": 78, "cohesive_energy_eV_per_atom": 4.95, "band_gap_eV": 0.0, "states_at_fermi_level_per_eV_per_atom": 0.84, "unenhanced_sommerfeld_coefficient_mJ_per_K2_per_mol_of_atoms": 1.98, "density_g_per_cm3": 7.08, "volume_Å3_per_atom": 12.81, "magnetic_order": "none", "dimensions_of_bonding": 3, "is_polar": false, "nearest_neighbours_Å": {"Ni–Ni": 2.38, "Sc–Ni": 2.8, "Ti–Ni": 2.8}, "neighbours": {"Sc": "12 Ni at 2.80 Å and 4 Ti at 2.92 Å", "Ti": "12 Ni at 2.80 Å and 4 Sc at 2.92 Å", "Ni": "6 Ni (3 at 2.38 and 3 at 2.39 Å), 3 Ti at 2.80 Å and 3 Sc at 2.80 Å [icosahedron]"}, "lowest_mixture_of_other_formulas": [{"formula": "TiNi3", "space_group": "P6_3/mmc", "share_of_atoms": 0.392, "formation_energy_eV_per_atom": -0.465, "structure_is_from": "the Materials Project"}, {"formula": "ScNi2", "space_group": "Fd-3m", "share_of_atoms": 0.324, "formation_energy_eV_per_atom": -0.488, "structure_is_from": "the Materials Project"}, {"formula": "Sc6Ti7Ni16", "space_group": "Fm-3m", "share_of_atoms": 0.284, "formation_energy_eV_per_atom": -0.462, "structure_is_by_analogy": true}], "energy_above_that_mixture_meV_per_atom": 78}, "notes_on_the_results": {"notes": ["No lower state came from starting with parallel or opposed spins. The first, coarse run had moments, which died in the relaxation."]}, "run_times": {"relaxation_and_ground_state": ["The learned potential PET-OMat, first guess at the structure, which DFT may not use (6 atoms): 11 s on 4 vCPUs (AMD EPYC).", "r²SCAN single point, 14 runs: from 3 s (6 atoms, 8×8×8 k-mesh, light settings) to 22 s (6 atoms, 432 k-points, spin-polarised, light settings) on 4 vCPUs (AMD EPYC), summing to 2.5 min.", "r²SCAN relaxation, 2 runs (6 atoms, 8×8×8 k-mesh, spin-polarised): 19 s (5 steps) and 19 s (4 steps) on 4 vCPUs (AMD EPYC).", "r²SCAN single point with band energies (6 atoms, 8×8×8 k-mesh, bands at 108 k-points): 7 s on 4 vCPUs (AMD EPYC).", "Together these used 14 vCPU-minutes."]}}